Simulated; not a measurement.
{"material": "amorphous SiO₂/largely crystalline HfO₂ with an oxide layer of 75% Mo and 25% Tc", "family": "dipole layers between amorphous silica and largely crystalline hafnia", "design": {"dopant": "Tc", "codopant": "Mo", "share": 75}, "added_cations_1e14_per_cm2": {"Mo": 5.44, "Tc": 1.81}, "method": "Learned potentials made this structure. NEP89 quenched the two films, and PET-MAD relaxed them, and then, with every mass set to 25 u, melted the middle of the stack at 5000 K, held it at 3200 K for 4.5 ps, cooled it to 1400 K in 9 ps and then to 100 K, and relaxed it. r²SCAN at 500 eV (PAW, Γ point, dipole correction) then relaxed it for up to 12 steps, towards 0.12 eV/Å. Atoms tagged 0 stayed where the potentials put them, and those tagged 2 moved as one body. The undoped stacks' and crystalline oxides' values were calculated beforehand in the DFT code, with the same PAW files. A threshold shift is the vacuum step of a blank, which is the same stack with a layer of HfO₂, less this stack's. In trials with Tc alone, no chain of bonds joined the silica to the hafnia in 8 of 11 cells. The shift of such a cell is that of two separate faces with the oxide between them, and not of a bonded gate stack.", "check_against_measurements": "This method missed its check: for six elements, differences between mean shifts were 0.32 V off, where 0.25 was allowed and predicting no change gives 0.44. That supports a large change's direction, and not its size. The other quantities are unchecked. No measured shift was compared for Mo. No measured shift was compared for Tc.", "limits": "There is no silicon channel, gate metal or fixed charge, and the layer was put at the interface by hand. The potentials have no explicit long-range electrostatics. PET-MAD's energies favour large dipoles more than r²SCAN's do, so it probably exaggerates differences between layers. The slab's free faces can set its gap. The melt's height is fixed by an assumed volume for each oxide, which the added thickness mostly repeats.", "note": "This is one small glass. Its step scatters from glass to glass by 0.6 to 1.2 V, depending on the layer, so only the mean of many is a prediction. A state's shares are as the DFT code divides it among the atoms, and another division would give other shares.", "zero_of_the_shifts": "The blank only adds HfO₂ to HfO₂, which should shift nothing, yet its vacuum step lies 0.26 ± 0.05 V from that of the stack with no layer, for an unknown cause. So the zero of these shifts is unsure by about that much, and those from the blank were mostly more negative than the measured ones.", "r2SCAN": {"vacuum_step_hafnia_less_silica_eV": -0.73, "slab_gap_eV": 1.429, "highest_filled_state_shares": {"Si": 0.0, "O": 0.95, "Hf": 0.05, "Mo": 0.0, "Tc": 0.0}, "lowest_empty_state_shares": {"Si": 0.0, "O": 0.49, "Hf": 0.02, "Mo": 0.0, "Tc": 0.49}, "threshold_shift_V": -0.511, "largest_force_left_eV_per_angstrom": 0.626, "dopants": {"Mo": {"effective_coordination_number": 3.86, "oxygen_bond_angstrom": 1.781, "share_of_its_oxygens_on_Si": 0.29, "share_of_its_oxygens_on_Hf": 0.29}, "Tc": {"effective_coordination_number": 3.86, "oxygen_bond_angstrom": 1.715, "share_of_its_oxygens_on_Si": 0.0, "share_of_its_oxygens_on_Hf": 0.5}}, "Si_O_Si_bridges": 44, "oxygens_on_one_Si": 8, "O_O_bonds": 0}, "structure_from_the_learned_potentials": {"cell_angstrom": [10.5, 10.5, 31.0], "elements": "Si Si O O O O Si Si O Si Si Si O O Si O O O O O Si Si Si O Si Si O O Si Si O Si O O O O O Si Si O O O O O O O O O O O Si O Si O O O Si O O O Si O O O O O O O O Si Si O O O O O Hf Hf Hf O O O Hf O O O O O Hf O Hf O Hf O O O O Hf O O Hf O Hf Hf Hf O O Hf Hf O Hf O O O O O Hf O O O O O Hf Hf Hf O Hf O Hf O O O O O O Hf O O O O O Hf O Hf O O O O O O O Mo O O Mo O O O O Tc Mo O Mo Tc O O O O O O Mo O O O Mo O O", "tags": "111011101000100000101010100111110001000011100110010010100101111001100101112111111212122221212121122212221112112222121112212121122211112222221121111111111111111111111111111111111", "positions_angstrom": [[1.458, 10.237, 12.21], [8.169, 1.002, 9.077], [1.945, 5.72, 9.479], [2.651, 1.291, 7.122], [1.969, 8.855, 12.841], [7.891, 0.43, 12.26], [3.286, 8.03, 12.446], [8.625, 1.405, 6.012], [7.492, 6.479, 12.392], [2.862, 2.906, 7.052], [1.826, 6.92, 8.405], [10.411, 3.842, 5.963], [3.091, 6.447, 12.181], [6.499, 3.457, 7.286], [7.624, 4.631, 7.33], [4.256, 3.054, 6.131], [7.015, 5.874, 6.506], [8.949, 10.359, 5.59], [5.398, 6.549, 10.878], [7.37, 8.236, 5.464], [9.341, 0.569, 11.605], [3.783, 0.12, 7.159], [2.57, 4.27, 9.829], [3.461, 9.398, 6.128], [6.692, 7.424, 11.331], [7.291, 8.768, 8.67], [8.755, 1.414, 7.656], [7.557, 4.387, 14.126], [8.214, 4.469, 15.616], [8.036, 3.948, 10.18], [8.432, 2.938, 16.191], [4.387, 5.58, 11.737], [2.096, 7.242, 5.259], [6.136, 8.044, 7.78], [7.091, 1.838, 5.526], [2.219, 2.962, 15.281], [9.135, 4.276, 6.875], [0.604, 6.722, 5.746], [6.324, 7.329, 6.317], [3.176, 3.6, 8.511], [1.948, 1.043, 13.088], [10.363, 10.046, 12.286], [7.749, 2.397, 9.78], [7.843, 4.937, 8.893], [9.776, 2.42, 5.38], [7.514, 7.926, 10.034], [3.756, 8.681, 11.001], [1.421, 3.504, 6.546], [3.222, 7.095, 7.582], [9.994, 2.024, 11.865], [3.409, 7.758, 6.104], [8.639, 8.682, 7.711], [6.889, 5.006, 12.804], [4.869, 7.239, 5.595], [1.986, 10.477, 10.684], [10.0, 7.893, 5.481], [8.78, 8.806, 6.063], [1.722, 8.324, 9.227], [7.026, 10.352, 8.918], [7.078, 4.116, 11.466], [0.166, 3.434, 11.464], [7.788, 0.52, 14.813], [1.423, 3.324, 10.465], [5.224, 0.85, 6.935], [3.758, 9.966, 8.62], [0.742, 3.863, 12.949], [3.813, 4.37, 10.856], [0.204, 5.249, 5.126], [0.657, 6.54, 7.364], [2.837, 9.368, 9.831], [5.748, 2.313, 6.414], [9.303, 0.325, 10.011], [3.957, 5.545, 21.718], [6.05, 0.309, 19.901], [7.992, 2.532, 25.869], [5.755, 6.671, 17.926], [9.164, 9.254, 19.155], [5.544, 4.326, 21.632], [4.051, 7.474, 21.963], [1.038, 5.926, 22.307], [6.684, 1.047, 17.279], [2.742, 6.037, 25.862], [0.267, 7.718, 21.649], [10.434, 2.535, 25.812], [1.159, 5.394, 17.377], [7.994, 6.031, 25.864], [2.736, 9.536, 25.866], [10.388, 7.788, 23.855], [9.139, 7.784, 25.441], [9.169, 6.237, 21.354], [6.552, 9.532, 24.341], [1.185, 2.626, 22.226], [9.14, 0.781, 25.444], [0.855, 7.714, 15.693], [7.665, 4.278, 24.052], [5.129, 7.682, 20.287], [0.875, 4.14, 20.125], [3.886, 0.783, 25.442], [5.138, 0.782, 23.857], [7.667, 0.78, 24.056], [4.867, 0.211, 18.395], [5.139, 7.781, 23.855], [3.886, 7.785, 25.439], [3.888, 4.284, 25.443], [10.047, 0.993, 21.641], [4.101, 2.74, 21.432], [0.981, 9.661, 22.204], [1.302, 6.037, 24.336], [5.213, 0.799, 21.632], [2.319, 7.779, 21.078], [6.552, 6.031, 24.34], [7.666, 7.783, 24.054], [5.138, 4.282, 23.859], [10.39, 0.783, 23.856], [9.054, 8.874, 21.51], [10.435, 6.036, 25.809], [7.535, 5.97, 18.599], [3.606, 7.434, 16.597], [9.304, 4.795, 18.647], [2.416, 7.787, 24.047], [2.417, 0.786, 24.05], [4.212, 8.053, 13.777], [6.551, 2.529, 24.342], [7.375, 7.824, 21.504], [1.3, 9.536, 24.336], [1.09, 0.996, 20.3], [2.349, 2.58, 20.57], [10.43, 9.536, 25.811], [1.303, 2.535, 24.338], [2.741, 2.536, 25.867], [6.382, 2.48, 22.246], [7.673, 7.856, 19.521], [9.166, 2.761, 21.657], [6.469, 6.158, 22.301], [5.177, 9.532, 25.809], [9.139, 4.28, 25.439], [5.183, 2.532, 25.815], [5.185, 6.036, 25.815], [7.988, 9.532, 25.874], [2.417, 4.285, 24.052], [10.331, 1.706, 14.884], [10.106, 4.486, 21.81], [10.389, 4.281, 23.853], [2.269, 9.776, 20.453], [6.65, 4.926, 19.999], [4.06, 1.582, 16.913], [9.537, 4.301, 10.723], [6.206, 9.062, 14.79], [9.644, 5.253, 15.473], [3.459, 9.136, 18.811], [3.266, 6.101, 18.948], [8.168, 1.119, 16.408], [2.592, 3.429, 18.557], [5.271, 5.074, 13.004], [9.775, 7.139, 15.861], [9.185, 10.459, 17.3], [9.147, 7.468, 17.562], [3.788, 9.787, 21.798], [6.3, 8.798, 12.104], [0.426, 4.232, 18.329], [4.278, 7.384, 18.568], [5.348, 3.188, 18.575], [6.595, 10.098, 13.389], [4.042, 3.22, 17.519], [6.427, 9.461, 22.239], [0.26, 2.763, 17.542], [0.451, 8.684, 19.698], [4.329, 4.386, 16.364], [3.493, 0.97, 19.763], [5.261, 0.596, 13.265], [4.35, 8.697, 15.578], [9.013, 0.457, 20.044], [7.363, 5.21, 16.73], [3.248, 9.956, 15.5], [1.162, 2.399, 14.09], [5.344, 9.216, 17.118], [8.822, 7.998, 14.745]]}, "structure_after_r2SCAN": {"cell_angstrom": [10.5, 10.5, 31.0], "elements": "Si Si O O O O Si Si O Si Si Si O O Si O O O O O Si Si Si O Si Si O O Si Si O Si O O O O O Si Si O O O O O O O O O O O Si O Si O O O Si O O O Si O O O O O O O O Si Si O O O O O Hf Hf Hf O O O Hf O O O O O Hf O Hf O Hf O O O O Hf O O Hf O Hf Hf Hf O O Hf Hf O Hf O O O O O Hf O O O O O Hf Hf Hf O Hf O Hf O O O O O O Hf O O O O O Hf O Hf O O O O O O O Mo O O Mo O O O O Tc Mo O Mo Tc O O O O O O Mo O O O Mo O O", "tags": "111011101000100000101010100111110001000011100110010010100101111001100101112111111212122221212121122212221112112222121112212121122211112222221121111111111111111111111111111111111", "positions_angstrom": [[1.43, 10.287, 12.152], [8.153, 1.016, 9.081], [1.942, 5.729, 9.476], [2.651, 1.291, 7.122], [1.918, 8.895, 12.761], [7.945, 0.611, 12.359], [3.333, 8.196, 12.486], [8.625, 1.405, 6.012], [7.579, 6.578, 12.364], [2.862, 2.906, 7.052], [1.826, 6.92, 8.405], [10.411, 3.842, 5.963], [3.193, 6.592, 12.3], [6.499, 3.457, 7.286], [7.624, 4.631, 7.33], [4.256, 3.054, 6.131], [7.015, 5.874, 6.506], [8.949, 10.359, 5.59], [5.446, 6.706, 10.92], [7.37, 8.236, 5.464], [9.344, 0.638, 11.619], [3.783, 0.12, 7.159], [2.627, 4.314, 9.832], [3.461, 9.398, 6.128], [6.76, 7.564, 11.366], [7.291, 8.768, 8.67], [8.755, 1.414, 7.656], [7.614, 4.633, 14.135], [8.402, 5.072, 15.488], [8.058, 3.957, 10.17], [8.857, 3.602, 16.071], [4.438, 5.723, 11.758], [2.096, 7.242, 5.259], [6.136, 8.044, 7.78], [7.091, 1.838, 5.526], [2.207, 3.042, 15.168], [9.135, 4.276, 6.875], [0.604, 6.722, 5.746], [6.324, 7.329, 6.317], [3.176, 3.6, 8.511], [1.93, 1.114, 12.994], [10.346, 10.082, 12.258], [7.723, 2.418, 9.767], [7.843, 4.937, 8.893], [9.776, 2.42, 5.38], [7.561, 7.965, 10.029], [3.783, 8.781, 11.005], [1.421, 3.504, 6.546], [3.222, 7.095, 7.582], [10.077, 2.065, 11.846], [3.409, 7.758, 6.104], [8.639, 8.682, 7.711], [6.949, 5.129, 12.77], [4.869, 7.239, 5.595], [1.947, 10.514, 10.62], [10.0, 7.893, 5.481], [8.78, 8.806, 6.063], [1.732, 8.322, 9.228], [7.026, 10.352, 8.918], [7.156, 4.173, 11.483], [0.213, 3.485, 11.44], [7.724, 0.946, 14.947], [1.519, 3.358, 10.514], [5.224, 0.85, 6.935], [3.758, 9.966, 8.62], [0.719, 3.948, 12.94], [3.874, 4.538, 10.828], [0.204, 5.249, 5.126], [0.657, 6.54, 7.364], [2.831, 9.39, 9.827], [5.748, 2.313, 6.414], [9.281, 0.37, 10.029], [4.395, 6.568, 21.793], [6.221, 1.254, 19.69], [8.497, 3.502, 25.817], [6.115, 7.932, 17.76], [9.507, 10.228, 19.144], [5.932, 5.256, 21.534], [4.473, 8.452, 21.97], [1.54, 6.906, 22.242], [6.978, 2.069, 17.283], [3.247, 7.007, 25.811], [0.752, 8.684, 21.614], [10.938, 3.505, 25.76], [1.347, 6.348, 17.196], [8.499, 7.001, 25.812], [3.24, 10.506, 25.815], [10.892, 8.758, 23.804], [9.643, 8.754, 25.39], [9.641, 7.22, 21.428], [7.056, 10.502, 24.29], [1.806, 3.818, 22.158], [9.644, 1.751, 25.392], [0.811, 8.504, 15.369], [8.169, 5.249, 24.001], [5.576, 8.608, 20.292], [1.25, 5.123, 19.994], [4.39, 1.753, 25.39], [5.642, 1.752, 23.806], [8.172, 1.75, 24.004], [5.059, 1.278, 18.15], [5.643, 8.751, 23.803], [4.39, 8.755, 25.387], [4.393, 5.254, 25.392], [10.34, 1.78, 21.635], [4.608, 3.702, 20.989], [1.446, 10.597, 22.163], [1.807, 7.007, 24.284], [5.856, 1.657, 21.58], [2.799, 8.8, 20.977], [7.057, 7.001, 24.289], [8.171, 8.754, 24.002], [5.642, 5.253, 23.807], [10.894, 1.753, 23.804], [9.525, 9.877, 21.502], [10.939, 7.006, 25.757], [7.742, 6.861, 18.354], [3.747, 8.314, 16.752], [9.59, 5.775, 18.6], [2.92, 8.758, 23.996], [2.922, 1.757, 23.999], [4.222, 8.46, 13.796], [7.056, 3.499, 24.29], [7.933, 8.644, 21.461], [1.804, 10.507, 24.285], [1.401, 1.981, 20.398], [2.734, 3.566, 20.402], [10.935, 10.507, 25.76], [1.807, 3.506, 24.287], [3.245, 3.506, 25.816], [6.813, 3.462, 22.169], [8.172, 8.682, 19.485], [9.71, 3.643, 21.726], [6.95, 7.061, 22.249], [5.681, 10.502, 25.758], [9.644, 5.251, 25.388], [5.687, 3.502, 25.764], [5.689, 7.006, 25.763], [8.492, 10.503, 25.823], [2.921, 5.256, 24.001], [10.288, 1.816, 14.875], [10.643, 5.384, 21.802], [10.893, 5.252, 23.802], [2.644, 10.804, 20.322], [6.929, 5.897, 19.868], [4.431, 2.739, 16.683], [9.587, 4.296, 10.644], [6.357, 9.072, 14.896], [9.669, 6.039, 15.107], [3.913, 10.04, 18.757], [3.747, 6.902, 19.015], [8.381, 1.818, 16.308], [2.823, 4.436, 18.329], [5.34, 5.164, 12.984], [9.732, 7.931, 15.454], [9.362, 11.199, 17.299], [9.155, 8.176, 17.158], [4.192, 10.997, 21.594], [6.462, 8.928, 12.163], [0.694, 5.209, 18.231], [4.64, 8.291, 18.687], [5.513, 4.908, 17.9], [6.771, 10.155, 13.564], [4.128, 4.402, 17.105], [6.923, 10.423, 22.148], [0.518, 3.728, 17.474], [0.833, 9.694, 19.612], [3.824, 5.387, 15.783], [3.508, 1.966, 19.236], [5.381, 0.61, 13.507], [4.282, 9.437, 15.489], [9.244, 1.404, 20.026], [7.577, 5.84, 16.617], [2.964, 10.474, 15.247], [1.139, 2.445, 14.022], [5.303, 10.532, 16.565], [8.804, 8.848, 14.318]]}, "run_times": ["melt and quench of 2 cells with the learned potential PET-MAD, 64 runs (177 atoms): 2,484 to 8,202 s each on 4 vCPUs (AMD EPYC, Intel Xeon).", "r²SCAN relaxation, 128 runs (177 atoms): 149 to 1,150 s each on 16 vCPUs (AMD EPYC, Intel Xeon).", "HSE06 single point, 4 runs (177 atoms): 838 to 1,922 s each on 16 vCPUs (AMD EPYC, Intel Xeon)."]}